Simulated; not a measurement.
{"title": "InCl leaving (*As)₂(*AsH)InCl, on bare InAs(110) (after 1 HCl)", "sort": "desorption of a product", "process": "chemical etching, by neutral molecules or atoms in a vacuum, with no ions, light or solvent", "equation": "(*As)₂(*AsH)InCl → the surface without it + InCl(g)", "notation": "A star marks an atom that is bound to the rest of the solid, a dot a dangling bond, and (g) one molecule or atom in the gas.", "surface": "bare InAs(110). The surface had already been through *In + *As + HCl(g) → *In–Cl + *As–H. Each earlier step gave the lowest such product that a search found, whatever its barrier.", "series": [{"series": "A surface atom desorbs with its end groups (the earlier steps: 1 × HCl on one cation; what leaves with it: Cl)", "what_changes": "the surface and its site", "here": "bare InAs(110); In"}, {"series": "A surface atom desorbs with its end groups (the surface: bare InAs(110); the earlier steps: 1 × HX on one In; what leaves with it: X; the atom: In)", "what_changes": "the halogen X", "here": "Cl"}], "method": {"slab": "The slab was cut from the bulk crystal, with 5 atomic layers and a bare, relaxed back. The lowest 2 are held. For this record DFT relaxed all but the 24 held atoms of the slab's 62 (In₃₀As₃₀HCl), in a periodic cell of 12.90 by 12.16 Å at 90° (1.57 nm²) that is 25 Å high.", "dft": "Plane-wave PAW DFT, with a cutoff of 510 eV (around which the plane waves fade out), a 2×2 mesh of k-points shifted from Γ by 0.5 and 0.5 of a step, Gaussian smearing of 0.01 eV and a dipole correction. Each gas is one molecule in a box, at the same cutoff. Structures were converged on r²SCAN+rVV10's own forces, to 0.03 eV/Å unless a doubt says otherwise, by our optimiser, in which a learned potential only chooses the next point. Each energy is then a single point with a search for lower electronic states, magnetic ones included. The values in HSE06-D3(BJ), rev-vdW-DF2, RPBE and ωB97M-V are such single points on r²SCAN+rVV10's structures, and not those methods' own minima or saddles. RPBE has no dispersion term, so can put a state that dispersion binds, as it does a large adsorbed molecule, far too high.", "search": "Paths were searched with the potential PET-MAD (PET-MAD-S 1.6, learned from r²SCAN without spin), with D3(BJ) added. From 1 choice of reacting atoms it relaxed 283 poses with the bonds half made, tried to climb from 3 of them to saddles, and drove the bonds from 30 other starts, and found 26 paths, repeats included. 2 of the lowest paths were then tried in DFT. A path, or another reaction altogether, may exist. Beside those counts, a second search from 21 new starts, with another learned potential, offered DFT one further path. The lowest product was also sought by a second search, from new starts.", "zero_point_terms": "They are harmonic, from the vibrations of 13 atoms at and around the reacting bonds, with all the others held."}, "known_errors": ["This sort of step hasn't been checked against measurements. Where 17 saddles from the same search were set against experiments, mostly for small molecules on silicon and metals, r²SCAN+rVV10's energy from the gas was off by 0.38 eV on average (70% of their mean size), and too low in 16.", "In a random 44 steps with a whole barrier, a harder search from another seed moved that by a mean 0.04 eV (3%), and lowered no highest saddle by over 0.05 eV, but in two it found only a barrier 0.3 or 0.5 eV (5 or 48%) higher. Of eight with a partial or stray path, it lowered one by 1.05 eV (75% of those barriers' mean). Of 11 with no barrier, it gave a saddle in one. ", "Energies are electronic ones, extrapolated to no smearing, with no zero-point, thermal or entropy terms and no spin–orbit coupling. They hold for this slab and coverage, and the slab's size wasn't varied for this case.", "A surface that earlier steps prepared may not be in its lowest form. "], "reacting_bonds": {"mechanism_searched": "The reacting In atom and its Cl are drawn away from every atom that holds them. They may rest on others before they desorb.", "where_the_product's_search_began": "directly", "bonds_to_break": ["In49–As43", "In49–As55", "In49–As59"]}, "outcome": "No path for this step was found, so the barrier is unknown. The search ended thus: “The search hadn't ended after 540 DFT calculations.” The product is the lowest that a separate search with the potential found, relaxed by DFT.", "values": [{"quantity": "barrier", "definition": "No path was found.", "eV": null}, {"quantity": "reaction energy", "definition": "The energy of the products apart less that of the surface before the step. It's negative where the step releases energy. The surface after is the lowest of 2 relaxed forms.", "eV": {"r²SCAN+rVV10": 2.67, "HSE06-D3(BJ)": 2.91, "rev-vdW-DF2": 1.91, "RPBE": 1.26, "ωB97M-V": 2.81}, "agreement": "The slab's 4 methods with dispersion agree on the sign, and span 1.00 eV, or 37% of r²SCAN+rVV10's value. RPBE, without dispersion, has the same sign as r²SCAN+rVV10.", "zero_point_term_to_add_eV": {"r²SCAN+rVV10": -0.05}}], "states": {"about": "All of these are r²SCAN+rVV10's, unless a key names another method. An atom's number is its place in the cell, and a bonded neighbour is any atom within about 1.3 times the sum of the covalent radii, which at a saddle can be a mere contact. Energies count from the surface before the step, with any arriving gas far away. Stiff vibrations are the harmonic ones above 1300 cm⁻¹, of the atoms around the reacting bonds alone. A slab's gap and edges are those of the whole thin slab at its k-points, surface states and underside included, so they aren't the material's own. Those points omit Γ, so they can overstate even the slab's gap, and serve only to compare states. Where a molecule has no bound empty level, its LUMO is a state of its box. The dipole is the whole cell's, and is positive where its positive end is on top.", "in_order": [{"state": "the surface before the step", "is": "a minimum", "energy_eV": 0.0, "lengths_Å": {"In49–As43": 2.63, "In49–As55": 2.73, "In49–As59": 2.61}, "stiff_vibrations_per_cm": [2188], "bonded_neighbours_Å": {"As43": "In28 2.61, In49 2.63, In39 2.63, In37 2.63", "In49": "Cl61 2.38, As59 2.61, As43 2.63, As55 2.73", "As55": "H62 1.51, In51 2.63, In40 2.66, In49 2.73", "As59": "In53 2.59, In49 2.61, In38 2.64"}, "bader_charges_e": {"As43": -0.83, "In49": 1.03, "As55": -0.35, "As59": -0.66}, "gap_eV": {"r²SCAN+rVV10": 1.72, "HSE06-D3(BJ)": 2.04}, "band_edges_from_the_vacuum_eV": {"r²SCAN+rVV10": {"highest_filled": -5.68, "lowest_empty": -3.96}, "HSE06-D3(BJ)": {"highest_filled": -5.83, "lowest_empty": -3.79}}, "dipole_e_Å": -0.25}, {"state": "the surface after the step", "is": "a minimum", "stiff_vibrations_per_cm": [2125], "bonded_neighbours_Å": {"As43": "As59 2.57, In28 2.63, In37 2.66, In39 2.83", "As55": "H62 1.53, In51 2.60, In40 2.65", "As59": "As43 2.57, In53 2.67, In38 2.77"}, "bader_charges_e": {"As43": -0.6, "As55": -0.2, "As59": -0.32}, "gap_eV": {"r²SCAN+rVV10": 1.26, "HSE06-D3(BJ)": 1.6}, "band_edges_from_the_vacuum_eV": {"r²SCAN+rVV10": {"highest_filled": -5.36, "lowest_empty": -4.1}, "HSE06-D3(BJ)": {"highest_filled": -5.5, "lowest_empty": -3.9}}, "dipole_e_Å": 0.04, "other_bonds_since_the_reactants": "As43–As59 formed"}, {"state": "the leaving gas", "is": "a molecule of InCl", "bonded_neighbours_Å": {"In49": "Cl61 2.41"}, "bader_charges_e": {"In49": 0.68}, "homo_lumo_gap_eV": {"r²SCAN+rVV10": 4.3, "HSE06-D3(BJ)": 4.72}}]}, "structures": {"about": "Positions in Å of the reacting groups and the atoms that hold them, with the vacuum along +z. The minima and saddles are r²SCAN+rVV10's. The slab is periodic in its plane, so two bonded atoms may be printed a cell apart.", "the surface before the step": "In28 4.28 12.16 10.57; In37 2.17 9.08 12.79; In38 2.18 15.11 12.82; In39 6.40 9.09 12.84; In40 6.43 15.24 12.66; As43 4.28 10.65 12.71; In49 4.03 12.18 14.82; In51 8.80 12.49 14.38; In53 0.02 12.60 14.44; As55 6.41 13.52 14.69; As59 2.13 13.93 15.17; Cl61 4.31 10.72 16.69; H62 6.56 14.46 15.87", "the surface after the step": "In28 4.25 12.17 10.55; In37 2.12 9.08 12.72; In38 2.41 14.91 12.74; In39 6.29 9.35 12.99; In40 6.59 15.08 12.81; As43 3.98 10.98 12.88; In51 9.03 12.64 14.42; In53 0.37 12.42 14.25; As55 6.68 13.60 15.00; As59 3.01 12.78 14.42; H62 7.27 14.78 15.76"}, "run_times": ["search for the lowest product with the learned potential PET-MAD and D3(BJ), 2 runs (62 atoms): 106 to 114 s each on 16 vCPUs (AMD EPYC, Intel Xeon).", "r²SCAN+rVV10 relaxation, with the learned potential PET-MAD choosing the steps, 6 runs (60 to 62 atoms): 59 to 497 s each on 16 vCPUs (AMD EPYC, Intel Xeon, Intel Xeon 6975P-C).", "r²SCAN+rVV10 single point, with a search for lower electronic states, 7 runs (60 to 62 atoms): 125 to 583 s each on 16 vCPUs (AMD EPYC, AMD EPYC 9755, Intel Xeon, Intel Xeon 6975P-C).", "r²SCAN+rVV10 relaxation of a molecule in the DFT code, with the learned potential PET-MAD choosing the steps, 2 runs (2 atoms): 11 to 17 s each on 8 vCPUs (AMD EPYC).", "r²SCAN+rVV10 single point of a molecule in the DFT code, with a search for lower electronic states, 2 runs (2 atoms): 14 to 16 s each on 8 vCPUs (AMD EPYC).", "relaxations with the learned potential PET-MAD and D3(BJ) (62 atoms): 63 s on 8 vCPUs (AMD EPYC).", "search for the step's paths with the learned potential PET-MAD and D3(BJ), 2 runs (62 atoms): 1,254 to 1,301 s each on 16 vCPUs (AMD EPYC).", "starts for a second search with the learned potential PET-MAD and D3(BJ), 2 runs (62 atoms): 61 to 93 s each on 8 vCPUs (AMD EPYC, Intel Xeon).", "searches for saddles and their ends with a learned potential, and not DFT, 2 runs (62 atoms): 19 to 38 s each on one shared H100.", "single points on a second search's paths with the learned potential PET-MAD and D3(BJ), 2 runs (62 atoms): 25 to 26 s each on 4 vCPUs (AMD EPYC).", "r²SCAN+rVV10 search for saddles and their ends in the DFT code, with the learned potential PET-MAD choosing the steps, 2 runs (62 atoms): 28,559 to 31,925 s each on 16 vCPUs (AMD EPYC).", "first guesses at the step's saddles with the learned potential PET-MAD and D3(BJ) (62 atoms): 95 s on 16 vCPUs (Intel Xeon).", "relaxations with a learned potential, and not DFT (60 atoms): 2 s on one shared H100.", "checks of the proposed structures with the learned potential PET-MAD and D3(BJ) (62 atoms): 19 s on 8 vCPUs (AMD EPYC).", "rev-vdW-DF2 single point of a molecule in the DFT code, with a search for lower electronic states (2 atoms): 30 s on 8 vCPUs (Intel Xeon).", "RPBE single point of a molecule in the DFT code, with a search for lower electronic states (2 atoms): 20 s on 8 vCPUs (Intel Xeon).", "HSE06-D3(BJ) single point of a molecule in the DFT code, with a search for lower electronic states (2 atoms): 16 s on 8 vCPUs (AMD EPYC 9755).", "ωB97M-V single point of a molecule in the DFT code, with a search for lower electronic states (2 atoms): 63 s on 8 vCPUs (Intel Xeon).", "rev-vdW-DF2 single point, with a search for lower electronic states, 2 runs (60 to 62 atoms): 126 to 210 s each on 16 vCPUs (AMD EPYC 9755, Intel Xeon 6975P-C).", "RPBE single point, with a search for lower electronic states, 2 runs (60 to 62 atoms): 95 to 101 s each on 16 vCPUs (Intel Xeon 6975P-C).", "HSE06-D3(BJ) single point, with a search for lower electronic states, 2 runs (60 to 62 atoms): 24 to 27 s each on one H100.", "ωB97M-V single point, with a search for lower electronic states, 2 runs (60 to 62 atoms): 73 to 76 s each on one H100.", "r²SCAN+rVV10 force constants by finite differences in the DFT code, 2 runs (60 to 62 atoms): 1,481 to 1,649 s each on 16 vCPUs (Intel Xeon 6975P-C).", "r²SCAN+rVV10 force constants by finite differences in the DFT code (2 atoms): 61 s on 8 vCPUs (Intel Xeon)."]}